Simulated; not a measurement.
{"formula": "NaPuTeSe", "space_group": "R3m", "property": "band gap", "method": {"name": "HSE06, without phonons or spin–orbit coupling", "program": "dft", "known_error": "We have no test on such magnets, and in our tests on four magnetic dioxides of actinides HSE06 missed the measured gap by 0.3 eV on average."}, "notes": ["Spin–orbit coupling, which is left out, splits the 5f bands of plutonium, and may change this gap markedly.", "HSE06 with spin–orbit coupling isn't set up here for magnets.", "The remaining notes are on the crystal's structure and ground state.", "A partly filled 5f shell has several states in r²SCAN, and a calculation can end in one that is up to 0.1 eV per atom above the lowest, with another gap and another ranking of the magnetic orders.", "r²SCAN puts the filled 5f levels of plutonium too high and the empty ones too low, so the real gap may be much wider than r²SCAN's.", "The ground state's two gaps alone don't show whether spin–orbit coupling has inverted the bands.", "r²SCAN+rVV10 can choose the wrong magnetic order, or give one to a crystal that really has none."], "caution": "The crystal's structure or ground state is in some doubt; see the notes after the results.", "structure": {"cell": {"a": 4.365, "c": 21.287}, "sites": [["Na", "3a", 0, 0, 0], ["Pu", "3a", 0, 0, 0.4884], ["Te", "3a", 0, 0, 0.2419], ["Se", "3a", 0, 0, 0.7503]], "relaxed_in": "r²SCAN+rVV10", "starting_structure": "a calculated one from the Alexandria database"}, "values": {"band_gap_eV": 1.6, "gap_type": null, "least_direct_gap_eV": null, "band_gap_with_spin_orbit_eV": null}, "ground_state": {"method": "r²SCAN+rVV10", "program": "dft", "energy_above_hull_meV_per_atom": 7, "band_gap_eV": 0.45, "band_gap_with_spin_orbit_eV": 0.32, "magnetic_order": "ferromagnetic", "kind_of_order_is_decided_in_this_method": false}, "notes_on_the_results": {"notes": ["Whether the gap is direct is left open, since the calculated cell, of 16 atoms, is nearly 4 copies of a smaller one, whose bands it folds together.", "The remaining notes are on the crystal's structure and ground state.", "The ground state's moments on plutonium are the spins alone, without the orbital moments that spin–orbit coupling brings. The real moments on plutonium, and their order, may be quite different, or they may vanish.", "The gap depends on the magnetic order: on the k-points of the final runs in r²SCAN+rVV10, an order with opposed spins at +14.0 meV per Pu has a gap about 0.3 eV wider than the given order's.", "A distortion to a lower symmetry strains the crystal by up to 0.2% and shifts atoms by up to 0.01 Å, which is averaged out in the structure that is given."]}, "run_times": {"this_property": ["HSE06 single point with band energies (16 atoms, 3×3×3 k-mesh, bands at 5 k-points, spin-polarised): 54 min on 16 vCPUs (Intel Xeon).", "HSE06 single point with band energies (16 atoms, 3×3×3 k-mesh, bands at 5 k-points, spin-polarised): 36 min on 32 vCPUs (Intel Xeon).", "PBEsol+U single point, 2 runs (16 atoms, 6 k-points, spin-polarised): 41 s to 10 min each on 4 vCPUs (Intel Xeon).", "PBEsol+U search for the lowest filling of the orbitals (16 atoms, 6 k-points, spin-polarised, light settings): 15 min on 4 vCPUs (Intel Xeon).", "Together these used 35 vCPU-hours."]}}